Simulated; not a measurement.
{"subject": "SiGe with Sb on 3.12% of the Ge sites (7.3×10²⁰ cm⁻³)", "series": ["Dopants on 3.12% of the Ge sites of SiGe (7.3×10²⁰ cm⁻³)", "Sb on Ge in SiGe"], "host": {"name": "SiGe", "space_group": "F-43m", "conventional_vectors_ang": {"a": [5.547, 0.0, 0.0], "b": [0.0, 5.547, 0.0], "c": [0.0, 0.0, 5.547]}, "about": "Its lattice was relaxed beforehand in our DFT code, with r²SCAN. It's an ordered model of an alloy whose real crystals are usually disordered.", "conduction_edge_at": "0.83 of the way from Γ to X", "valence_edge_at": "Γ"}, "cell": {"about": "One neutral dopant in a periodic cell with the undoped lattice, so the dopants form an ordered array, all of them substitutional, with no pairs, clusters or compensating defects. It doesn't show whether so much can be dissolved, or how much of it would be active in a real sample. In particular, one neutral dopant can't form a negative DX centre by taking another's electron.", "formula": "Ge31Si32Sb", "nearest_dopants_apart_ang": 11.1, "vectors_ang": [[11.094, 0.0, 0.0], [0.0, 11.094, 0.0], [0.0, 0.0, 11.094]]}, "structure": {"method": "r²SCAN in VASP 6.6.1 (our patched build), on a k-mesh of 3×3×3, through Γ, with our own optimiser. PBEsol first relaxed 6 starts with no symmetry in a cell of 64 atoms: the dopant on its site, with its neighbours moved out or in, with a bond broken in either of two ways, and shaken. r²SCAN then relaxed the lowest few there, each with the symmetry that it nearly had, and the best once more with no symmetry and a bond stretched. A form with less symmetry is taken only if it's lower by about 0.03 eV. In r²SCAN, a dopant whose valence differs from the replaced atom's began with a moment, and unless one is given lost it, or was lower without it. A hybrid's own relaxation, which wasn't run, might trap a carrier that this leaves free.", "site": "Ge site, beside 4 Si", "point_group": "-43m", "keeps_the_site's_symmetry": true, "dopant's_move_ang": 0.0, "bonds_ang": ["Si 2.569", "Si 2.569", "Si 2.569", "Si 2.569"], "the_replaced_atom's_bonds_ang": ["Si 2.402", "Si 2.402", "Si 2.402", "Si 2.402"], "atoms_near_the_dopant_ang": ["Sb 0.000 0.000 0.000", "Si -1.483 -1.483 1.483", "Si -1.483 1.483 -1.483", "Si 1.483 -1.483 -1.483", "Si 1.483 1.483 1.483", "Ge -0.015 2.800 2.800", "Ge 0.015 2.800 -2.800", "Ge 0.015 -2.800 2.800", "Ge -0.015 -2.800 -2.800", "Ge 2.800 -0.015 2.800", "Ge 2.800 0.015 -2.800", "Ge 2.800 2.800 -0.015", "Ge 2.800 -2.800 0.015", "Ge -2.800 0.015 2.800", "Ge -2.800 -0.015 -2.800", "Ge -2.800 2.800 0.015", "Ge -2.800 -2.800 -0.015"]}, "lattice_strain": {"method": "r²SCAN in VASP 6.6.1 (our patched build): the doped cell's stress, less the undoped cell's and corrected for the plane waves' cutoff and the forces left on its atoms, over the host's stiffness. This is the strain that would free the cell, to first order, averaged over the dopant's orientations. It includes the free carriers' own effect. The bands below are at the undoped lattice, and the gap's further change is the undoped host's under this strain, in r²SCAN.", "known_error": "Against measured lattices, for 17 dopants in Si, Ge, diamond, GaAs, GaSb and two oxides, the median error in the strain over the dopants' density was 0.25 Å³, or 9%, with every sign right, which passed our check. In those oxides, Nb's in SrTiO₃ was 1% too large, and Sn's in In₂O₃ 37% too small. It has no layered host.", "mean_linear_strain_percent": 0.206, "linear_strain_over_the_dopants'_density_ang3": 2.82, "gap's_further_change_eV": 0.01}, "bands": {"method": "Each method is a self-consistent run in VASP 6.6.1 (our patched build) on the structure above, with a Gaussian smearing of 0.08 eV and no spin–orbit coupling. Our own script unfolds its orbitals by projecting them on the host's Bloch states. A doped cell's band edge is where most of the weight of the host's edge state has gone, so the dopant's own states may lie in the gap beyond it. Where the dopant splits degenerate states, an edge or valley is the mean of those that fold onto one k-point of the cell. Changes are from the same cell with no dopant, and an edge's own shift is against the mean potential at the cores of the host's atoms beyond the dopant's neighbours. A share on an atom is that of the weight within all the atoms' spheres. Carriers count as free where over half of their orbital (or 35%, if that gives a whole number of them) lies on the host's few states nearest the edge, or nearly all on its nearest dozen, and the edge itself holds some. Two filled orbitals that share one such state evenly count as one. The plane waves reach 330 eV, with the PAW files Ge_GW, Sb_GW and Si_GW. The undoped host's Fermi surface for that many carriers comes from fine k-meshes of its primitive cell, in the same method, at 0 K, and gives the rigid bands' values. The unfolded band's shift and slope at 4 pairs of k-points then give the values with the dopant, and those with the same carriers in a uniform background in its place. Those points lie away from the array's Bragg planes, on HSE06's surface for the nearest of 0.5, 1, 2 or 3 carriers in the cell. An ordered array also slows an orbital just by mixing in the host's states that it folds nearby, as a random alloy wouldn't. So the slope is divided by that which the same mixture of up to 14 of the nearest would have in the rigid bands. The Fermi level and the edges keep the array's repulsion between those states, except among nearly level ones, whose mean is taken. The optical mass is ne²/ε₀ωp², with ωp unscreened, so a measured plasma edge lies lower by about √ε∞. It has no enhancement by phonons. None of these functionals has the carriers' dynamical screening, which narrows a real doped crystal's gap, and only the hybrid has part of their exchange. The array folds host states near the conduction edge onto each other, and the dopant's self-consistent potential mixes them. The scattering potential is the root-mean-square matrix element between those that first become nearly level, about 0.04 eV from the edge and 0.57 Å⁻¹ apart, times the cell's volume. Where a second band is nearly level at the same wavevector, the mean includes the element with it too, which may be zero by symmetry. In the Born approximation the rate of scattering between them goes as its square. It isn't a mobility, and says nothing of scattering between other states. It's left out where the dopant mixes them strongly with further levels.", "known_error": "The masses missed our check against measured plasma energies: for 10 pairs of host and dopant, HSE06's median error was 32%, and the meta-GGAs' 19 to 34%. In HSE06, Mo in In₂O₃ got no mass, and counts as a miss. P in Ge was within 1%, Sn in In₂O₃ about 10% too light, C in GaAs 45% too heavy, and Nb in SrTiO₃ 65% too light. Two labs' masses for Al in ZnO themselves differ by a factor of 1.8. The rise of the absorption edge, or of the Fermi level over the valence edge, missed our check: for 10 donors in oxides and GaN, HSE06's was always above the measured one, by a median of 0.24 eV, or 82%, and the meta-GGAs' by 0.23 to 0.29 eV. It had the right order in 39 of the 41 pairs of one lab's samples that differ by over 0.05 eV. The gap's narrowing by carriers missed our check: for Si in β-Ga₂O₃ and Zn in GaAs, HSE06 gave only about 12% of that inferred from measurements, and the meta-GGAs about 5%. In our tests on F in ZnO and Al in Si, a cutoff of 620 eV with finer grids moved the meta-GGAs' change of gap, Fermi level and mass by at most 1%. For Al in 54 atoms of Si, a finer k-mesh moved HSE06's by 3%, 1% and under 1%. The array's shape matters. For 147 dopants in two shapes of cell, scaled to one concentration, r²SCAN's change of gap differed by a median of 0.012 eV (28% of it), and for one in ten by over 0.04 eV, or more than its own size. Between two shapes of cell, for 120 donors and acceptors in r²SCAN, the dopant's effect on the Fermi level differed by a median of 0.006 eV (2% of its depth), and for one in ten by over 0.04 eV (9%). Its effect on the mass differed by under 4% of the mass for nine in ten.", "HSE06, a screened hybrid": {"k_mesh": "2×2×2, shifted off Γ", "spin": "It was run without spin.", "outcome": "Each dopant gives 1 free electron to the host's conduction band, or 7.3×10²⁰ cm⁻³.", "undoped_gap_eV": 1.091, "gap_change_eV": -0.03, "conduction_edge": {"shift_eV": -0.071, "weight_kept_percent": 99, "on_the_dopant_percent": 4.5}, "valence_edge": {"shift_eV": -0.041, "weight_kept_percent": 100, "on_the_dopant_percent": 2.5}, "next_valleys": [{"band": "conduction", "at": "L", "from_the_edge_when_undoped_eV": 0.427, "change_eV": 0.025}], "free_electrons": {"with_the_dopant": {"fermi_level_above_the_conduction_edge_eV": 0.237, "fermi_level_above_the_valence_edge_eV": 1.298, "optical_mass_in_electron_masses": 0.354, "unscreened_plasma_energy_eV": 1.69}, "undoped_in_a_uniform_background": {"gap_change_eV": -0.026, "fermi_level_above_the_conduction_edge_eV": 0.244, "optical_mass_in_electron_masses": 0.356, "unscreened_plasma_energy_eV": 1.69}, "undoped_with_rigid_bands": {"fermi_level_above_the_conduction_edge_eV": 0.242, "optical_mass_in_electron_masses": 0.358, "unscreened_plasma_energy_eV": 1.68, "states_at_the_fermi_level_per_eV_cm3": 4.8e+21}}, "band_at_the_fermi_surface": {"slope_over_the_undoped_band's": 1.01, "at_each_pair_of_k_points": [1.01, 1.0, 1.02, 1.01], "with_only_the_seven_nearest_put_down_to_the_array": 1.01, "with_the_array's_own_slowing": 0.96, "weight_kept_percent": 92, "on_the_dopant_percent": 5.4, "mostly_in_its_shell": "s", "on_the_replaced_atom_when_undoped_percent": 1.7}, "scattering_potential_for_electrons_eV_ang3": 3.0}, "r²SCAN, a meta-GGA": {"k_mesh": "6×6×6, shifted off Γ", "spin": "It was run without spin.", "outcome": "Each dopant gives 1 free electron to the host's conduction band, or 7.3×10²⁰ cm⁻³.", "undoped_gap_eV": 0.774, "gap_change_eV": -0.013, "conduction_edge": {"shift_eV": -0.057, "weight_kept_percent": 99, "on_the_dopant_percent": 4.5}, "valence_edge": {"shift_eV": -0.044, "weight_kept_percent": 100, "on_the_dopant_percent": 2.4}, "next_valleys": [{"band": "conduction", "at": "L", "from_the_edge_when_undoped_eV": 0.421, "change_eV": 0.013}], "free_electrons": {"with_the_dopant": {"fermi_level_above_the_conduction_edge_eV": 0.228, "fermi_level_above_the_valence_edge_eV": 0.988, "optical_mass_in_electron_masses": 0.368, "unscreened_plasma_energy_eV": 1.66}, "undoped_in_a_uniform_background": {"gap_change_eV": -0.008, "fermi_level_above_the_conduction_edge_eV": 0.234, "optical_mass_in_electron_masses": 0.367, "unscreened_plasma_energy_eV": 1.66}, "undoped_with_rigid_bands": {"fermi_level_above_the_conduction_edge_eV": 0.234, "optical_mass_in_electron_masses": 0.368, "unscreened_plasma_energy_eV": 1.66, "states_at_the_fermi_level_per_eV_cm3": 4.9e+21}, "rigid_bands'_change_with_spin_orbit_coupling": {"fermi_level's_depth_eV": 0.0, "optical_mass_percent": 0}}, "band_at_the_fermi_surface": {"slope_over_the_undoped_band's": 1.0, "at_each_pair_of_k_points": [1.0, 0.99, 1.01, 1.0], "with_only_the_seven_nearest_put_down_to_the_array": 1.0, "with_the_array's_own_slowing": 0.96, "weight_kept_percent": 94, "on_the_dopant_percent": 5.2, "mostly_in_its_shell": "s", "on_the_replaced_atom_when_undoped_percent": 1.6}, "scattering_potential_for_electrons_eV_ang3": 4.0}, "TASK, a meta-GGA made for band gaps": {"k_mesh": "6×6×6, shifted off Γ", "spin": "It was run without spin.", "outcome": "Each dopant gives 1 free electron to the host's conduction band, or 7.3×10²⁰ cm⁻³.", "undoped_gap_eV": 1.105, "gap_change_eV": -0.032, "conduction_edge": {"shift_eV": -0.079, "weight_kept_percent": 98, "on_the_dopant_percent": 4.5}, "valence_edge": {"shift_eV": -0.047, "weight_kept_percent": 100, "on_the_dopant_percent": 2.4}, "next_valleys": [{"band": "conduction", "at": "L", "from_the_edge_when_undoped_eV": 0.541, "change_eV": 0.025}], "free_electrons": {"with_the_dopant": {"fermi_level_above_the_conduction_edge_eV": 0.23, "fermi_level_above_the_valence_edge_eV": 1.304, "optical_mass_in_electron_masses": 0.349, "unscreened_plasma_energy_eV": 1.7}, "undoped_in_a_uniform_background": {"gap_change_eV": -0.025, "fermi_level_above_the_conduction_edge_eV": 0.239, "optical_mass_in_electron_masses": 0.349, "unscreened_plasma_energy_eV": 1.7}, "undoped_with_rigid_bands": {"fermi_level_above_the_conduction_edge_eV": 0.237, "optical_mass_in_electron_masses": 0.351, "unscreened_plasma_energy_eV": 1.7, "states_at_the_fermi_level_per_eV_cm3": 4.6e+21}}, "band_at_the_fermi_surface": {"slope_over_the_undoped_band's": 1.01, "at_each_pair_of_k_points": [1.01, 0.99, 1.01, 1.0], "with_only_the_seven_nearest_put_down_to_the_array": 1.0, "with_the_array's_own_slowing": 0.95, "weight_kept_percent": 92, "on_the_dopant_percent": 5.5, "mostly_in_its_shell": "s", "on_the_replaced_atom_when_undoped_percent": 1.6}}, "LAK, a meta-GGA made for gaps and bonding": {"k_mesh": "6×6×6, shifted off Γ", "spin": "It was run without spin.", "outcome": "Each dopant gives 1 free electron to the host's conduction band, or 7.3×10²⁰ cm⁻³.", "undoped_gap_eV": 1.112, "gap_change_eV": -0.014, "conduction_edge": {"shift_eV": -0.06, "weight_kept_percent": 99, "on_the_dopant_percent": 4.8}, "valence_edge": {"shift_eV": -0.046, "weight_kept_percent": 100, "on_the_dopant_percent": 2.4}, "next_valleys": [{"band": "conduction", "at": "L", "from_the_edge_when_undoped_eV": 0.451, "change_eV": 0.012}], "free_electrons": {"with_the_dopant": {"fermi_level_above_the_conduction_edge_eV": 0.22, "fermi_level_above_the_valence_edge_eV": 1.317, "optical_mass_in_electron_masses": 0.376, "unscreened_plasma_energy_eV": 1.64}, "undoped_in_a_uniform_background": {"gap_change_eV": -0.003, "fermi_level_above_the_conduction_edge_eV": 0.226, "optical_mass_in_electron_masses": 0.374, "unscreened_plasma_energy_eV": 1.64}, "undoped_with_rigid_bands": {"fermi_level_above_the_conduction_edge_eV": 0.226, "optical_mass_in_electron_masses": 0.374, "unscreened_plasma_energy_eV": 1.64, "states_at_the_fermi_level_per_eV_cm3": 5.1e+21}}, "band_at_the_fermi_surface": {"slope_over_the_undoped_band's": 1.0, "at_each_pair_of_k_points": [0.99, 0.99, 1.01, 1.0], "with_only_the_seven_nearest_put_down_to_the_array": 1.0, "with_the_array's_own_slowing": 0.96, "weight_kept_percent": 93, "on_the_dopant_percent": 5.7, "mostly_in_its_shell": "s", "on_the_replaced_atom_when_undoped_percent": 1.7}, "scattering_potential_for_electrons_eV_ang3": 3.0}, "agreement": "The methods agree on the number of free carriers. At the undoped lattice the gap narrows in HSE06, r²SCAN, TASK and LAK. Against the rigid bands', the optical mass changes by no more than 8% in HSE06, r²SCAN, TASK and LAK."}, "run_times": ["PBEsol relaxation of a doped cell in VASP, 6 runs (64 atoms): 214 to 375 s each on 8 vCPUs (AMD EPYC).", "r²SCAN relaxation of a doped cell in VASP (64 atoms): 378 s on 16 vCPUs (AMD EPYC).", "r²SCAN relaxation of a doped cell in VASP (64 atoms): 1,488 s on 32 vCPUs (AMD EPYC).", "r²SCAN bands of the doped cell in VASP (64 atoms): 693 s on 16 vCPUs (AMD EPYC).", "r²SCAN stress of the doped cell in VASP (64 atoms): 539 s on 16 vCPUs (AMD EPYC).", "r²SCAN stress of the undoped cell in VASP (64 atoms): 574 s on 16 vCPUs (AMD EPYC).", "r²SCAN bands of the undoped cell in VASP (64 atoms): 574 s on 16 vCPUs (AMD EPYC).", "r²SCAN bands of the undoped cell with carriers in a uniform background in VASP (64 atoms): 562 s on 16 vCPUs (AMD EPYC).", "TASK bands of the doped cell in VASP (64 atoms): 701 s on 16 vCPUs (AMD EPYC).", "TASK bands of the undoped cell in VASP (64 atoms): 514 s on 16 vCPUs (AMD EPYC).", "TASK bands of the undoped cell with carriers in a uniform background in VASP (64 atoms): 379 s on 16 vCPUs (AMD EPYC).", "LAK bands of the doped cell in VASP (64 atoms): 733 s on 16 vCPUs (AMD EPYC).", "LAK bands of the undoped cell in VASP (64 atoms): 354 s on 16 vCPUs (AMD EPYC).", "LAK bands of the undoped cell with carriers in a uniform background in VASP (64 atoms): 543 s on 16 vCPUs (Intel Xeon).", "HSE06 bands of the doped cell in VASP (64 atoms): 1,750 s on 32 vCPUs (AMD EPYC).", "HSE06 bands of the undoped cell in VASP (64 atoms): 912 s on 32 vCPUs (AMD EPYC).", "HSE06 bands of the undoped cell with carriers in a uniform background in VASP (64 atoms): 1,392 s on 32 vCPUs (AMD EPYC)."]}